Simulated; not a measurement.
{"material": "amorphous ZrO₂ on GaSb", "family": "amorphous insulators on silicon, germanium and other cubic channels", "design": {"channel": "GaSb", "host": "Zr", "guest": null, "share": 0.3, "nitrogen": 0}, "what": "band alignment of amorphous ZrO₂ and GaSb(001), as the mean of 10 stacks", "method": "A stack is periodic, with two abrupt interfaces on GaSb(001), and has no native oxide, interlayer, hydrogen or fixed charge. Both of the channel's faces end in Ga. The insulator has just enough extra anions to take the electrons of the faces' cut bonds. The insulator was melted and quenched between the faces by the learned potential PET-MAD, with every mass set to 25 u, under restraints that keep the channel whole, its back bonds free of anions, the anions apart and the film unpolarised. Then r²SCAN relaxed it for up to about eight steps at one k-point, with the channel's inner planes held, and lined up the two sides by the potentials at their atoms. The insulator's edges are medians over 6 cells of the glass alone, which PET-MAD quenched and r²SCAN relaxed. They are from PBE0 with 1/ε∞ of exact exchange, in one snapshot of PET-MAD's zero-point and 300 K vibrations. The channel's edges are HSE06's at r²SCAN's lattice, with the valence edge raised as spin–orbit coupling raises r²SCAN's. The code is our DFT code, but for the channel's lattice and spin–orbit shift and the glass's ε∞, which are VASP's. The optical permittivity is from r²SCAN in VASP.", "check_against_measurements": {"summary": "This method failed its check, against internal photoemission from one group on 12 channels and photoemission from seven groups on silicon. Between channels, a change in the insulator's conduction edge over the channel's valence edge was 0.68 eV off (root mean square), where 0.5 was allowed and predicting no change gives 0.70. A change of insulator was 0.69 eV off for electrons, against 0.64, and 0.87 for holes, against 0.92. Without silica, both were about twice as far off as predicting no change. Against internal photoemission, the conduction edges of insulators other than silica lay 0.5 eV too low on silicon, on average, and 0.5 eV too high on germanium. Barriers for holes were 0.7 eV too high on average, and Al₂O₃'s and HfO₂'s on silicon 0.9 to 2.3 eV too high. Nine of the alloy channels weren't compared, SiGe among them. The channel's gap, which the barrier for electrons subtracts, is unchecked, as are the density, the permittivity and the bonds.", "properties": {}}, "caveats": ["The potential feels no long-range field, and it sets where the ions near the interface end up, and so the interface's dipole. Melting eight pairs again in r²SCAN moved their mean barriers by up to 0.7 eV, and the standard errors leave that out.", "A stack has a gap if r²SCAN gives it over 0.3 eV at its one k-point. The others are averaged in, and the mean is unsound if they are the majority.", "By our own rule, a cell is partly crystallised if its cations' strongest Bragg peak is over half a perfect crystal's. Glassy ones have 0.15 to 0.4 of it, and some lie between.", "The hybrid's gaps of these glasses can miss those of real films by about 2 eV either way. Silica's is 9.9 eV against a measured 8.9 (Afanas'ev and Stesmans, 2000)."], "percent_of_stacks_with_a_gap": 100.0, "channel_gap_ev": 0.516, "values": {"electron_barrier_ev": 1.634, "hole_barrier_ev": 3.298, "insulator_gap_ev": 5.448, "density_g_cm3": 5.262, "optical_permittivity": 4.525}, "standard_errors_of_sampling": {"electron_barrier_ev": 0.064, "hole_barrier_ev": 0.06, "insulator_gap_ev": 0.046, "density_g_cm3": 0.034, "optical_permittivity": 0.04}, "standard_deviation_between_stacks_ev": 0.172, "with_the_glass_edges_from": {"r2scan": {"electron_barrier_ev": 1.207, "hole_barrier_ev": 2.536}, "hse06": {"electron_barrier_ev": 1.568, "hole_barrier_ev": 3.248}, "dielectric_dependent_pbe0_at_rest": {"electron_barrier_ev": 1.846, "hole_barrier_ev": 3.477}}, "partly_crystallised_but_counted_with_the_rest": {"stacks": "0 of 10", "cells_of_the_glass": "0 of 6"}, "definitions": "The barrier for holes is the channel's valence edge less the insulator's, and that for electrons is the insulator's conduction edge less the channel's. By our own rule, the glass's valence edge passes over one filled level for every 20 anions, which in oxides usually puts it 0.2 to 0.7 eV under the highest, and with nitrogen can put it further. Its conduction edge passes over up to as many empty levels that are spread over fewer than ten atoms.", "run_times": ["r²SCAN and HSE06 on the channel's crystal in our DFT code (8 atoms): 64 s on 16 vCPUs (AMD EPYC).", "melt, quench and vibrations of the glass with PET-MAD, 6 runs (99 atoms): 888 to 1,535 s each on 4 vCPUs (AMD EPYC, Intel Xeon).", "r²SCAN relaxation of the glass in our DFT code, 6 runs (99 atoms): 70 to 394 s each on 16 vCPUs (AMD EPYC, Intel Xeon).", "levels of the glass in our DFT code, once with HSE06 and twice with dielectric-dependent PBE0, 6 runs (99 atoms): 195 to 486 s each on 16 vCPUs (AMD EPYC, Intel Xeon).", "melt and quench of the insulator on the channel with PET-MAD, 10 runs (250 atoms): 532 to 1,293 s each on 16 vCPUs (AMD EPYC, Intel Xeon).", "r²SCAN relaxation of the stack in our DFT code, 10 runs (250 atoms): 265 to 673 s each on 16 vCPUs (AMD EPYC, Intel Xeon)."]}